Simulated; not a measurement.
{"material": "amorphous SiO₂/largely crystalline HfO₂ with an oxide layer of 75% Na and 25% Tb", "family": "dipole layers between amorphous silica and largely crystalline hafnia", "design": {"dopant": "Na", "codopant": "Tb", "share": 25}, "added_cations_1e14_per_cm2": {"Na": 5.44, "Tb": 1.81}, "method": "Learned potentials made this structure. NEP89 quenched the two films, and PET-MAD relaxed them, and then, with every mass set to 25 u, melted the middle of the stack at 5000 K, held it at 3200 K for 4.5 ps, cooled it to 1400 K in 9 ps and then to 100 K, and relaxed it. r²SCAN in our DFT code at 500 eV (PAW, Γ point, dipole correction) then relaxed it for up to 12 steps, towards 0.12 eV/Å. Atoms tagged 0 stayed where the potentials put them, and those tagged 2 moved as one body. The undoped stacks' and crystalline oxides' values were calculated beforehand in our DFT code, with the same PAW files. A threshold shift is the vacuum step of a blank, which is the same stack with a layer of HfO₂, less this stack's. The learned potential is poor for open 4f shells, so it melted Y in place of Tb, and only the DFT relaxation tells the two apart. There Tb is trivalent, with its 4f electrons held in the core, so their levels are left out of the gap.", "check_against_measurements": "This method missed its check: for six elements, differences between mean shifts were 0.32 V off, where 0.25 was allowed and predicting no change gives 0.44. That supports a large change's direction, and not its size. The other quantities are unchecked. No measured shift was compared for Na. No measured shift was compared for Tb.", "limits": "There is no silicon channel, gate metal or fixed charge, and the layer was put at the interface by hand. The potentials have no explicit long-range electrostatics. PET-MAD's energies favour large dipoles more than r²SCAN's do, so it probably exaggerates differences between layers. The slab's free faces can set its gap. The melt's height is fixed by an assumed volume for each oxide, which the added thickness mostly repeats.", "note": "This is one small glass. Its step scatters from glass to glass by 0.6 to 1.2 V, depending on the layer, so only the mean of many is a prediction. A state's shares are as our DFT code divides it among the atoms, and another division would give other shares.", "caution": "Some of these results are doubtful; see the notes after them.", "zero_of_the_shifts": "The blank only adds HfO₂ to HfO₂, which should shift nothing, yet its vacuum step lies 0.26 ± 0.05 V from that of the stack with no layer, for an unknown cause. So the zero of these shifts is unsure by about that much, and those from the blank were mostly more negative than the measured ones.", "threshold_shift_of_all_cells_V": {"mean": -1.317, "standard_error": 0.083, "cells": 126, "mean_from_the_stack_with_no_layer": -1.059}, "r2SCAN": {"vacuum_step_hafnia_less_silica_eV": 0.977, "slab_gap_eV": 3.092, "highest_filled_state_shares": {"O": 0.95, "Si": 0.0, "Hf": 0.05, "Tb": 0.0, "Na": 0.0}, "lowest_empty_state_shares": {"O": 0.7, "Si": 0.23, "Hf": 0.0, "Tb": 0.0, "Na": 0.06}, "threshold_shift_V": -1.725, "largest_force_left_eV_per_angstrom": 0.222, "dopants": {"Na": {"effective_coordination_number": 4.03, "oxygen_bond_angstrom": 2.357, "share_of_its_oxygens_on_Si": 0.57, "share_of_its_oxygens_on_Hf": 0.57}, "Tb": {"effective_coordination_number": 5.21, "oxygen_bond_angstrom": 2.273, "share_of_its_oxygens_on_Si": 0.36, "share_of_its_oxygens_on_Hf": 0.64}}, "Si_O_Si_bridges": 44, "oxygens_on_one_Si": 8, "O_O_bonds": 0}, "structure_from_the_learned_potentials": {"cell_angstrom": [10.5, 10.5, 28.0], "elements": "O Si Si O Si Si O O O O O O O O Si Si O Si O O Si O Si O O O O O O O O O Si Si Si Si O Si O O O O O O O O O Si Si Si O O Si O Si Si Si O O Si O Si O O O O O O O O Si O O O O Hf O Hf Hf O O Hf O O Hf O O O O O O O O O Hf O O O O Hf Hf O Hf Hf Hf O O Hf O Hf O O Hf Hf Hf O Hf O Hf Hf O Hf O O O O O O O O O O O O Hf O O Hf O O Hf Hf O O Tb Tb Na Na Na O O O O O Na Na Na O", "tags": "00111101010010011110101010000111100000111001111110000100010111100000100121211221211121122222111212121221122221222221121211111112212111122221121211111111111111", "positions_angstrom": [[3.792, 8.636, 7.628], [7.759, 6.128, 5.895], [9.856, 1.061, 9.389], [4.956, 9.835, 12.174], [0.142, 8.662, 8.925], [1.269, 8.455, 11.711], [2.529, 9.743, 5.699], [4.013, 5.148, 9.805], [0.84, 8.974, 7.502], [9.745, 7.291, 8.989], [9.82, 1.981, 8.031], [0.315, 0.647, 6.011], [1.282, 8.41, 10.032], [5.934, 2.507, 5.605], [5.158, 8.145, 8.369], [6.422, 9.766, 12.939], [8.254, 3.091, 11.758], [3.171, 1.309, 9.056], [7.257, 0.612, 12.574], [5.305, 6.587, 7.987], [0.786, 1.031, 12.04], [7.894, 6.068, 7.506], [5.741, 4.49, 12.847], [7.062, 10.428, 5.559], [6.537, 3.051, 9.683], [6.581, 5.103, 5.447], [7.075, 1.338, 7.757], [5.059, 8.904, 5.322], [7.426, 7.683, 5.486], [5.031, 8.516, 9.931], [2.538, 7.617, 12.199], [6.033, 0.46, 10.135], [7.541, 3.978, 10.589], [0.003, 4.905, 6.034], [1.467, 10.311, 6.784], [2.9, 5.617, 5.828], [6.392, 8.9, 7.627], [5.436, 4.038, 5.912], [4.418, 3.869, 12.035], [5.475, 5.961, 13.516], [8.498, 1.219, 10.239], [0.161, 3.307, 5.881], [8.515, 2.015, 5.708], [6.693, 5.0, 11.527], [1.308, 10.012, 12.176], [0.6, 1.39, 10.411], [3.033, 2.717, 9.879], [8.402, 1.477, 11.842], [6.103, 1.619, 8.997], [7.073, 1.446, 6.138], [10.377, 5.223, 7.633], [4.625, 1.343, 8.336], [3.629, 8.592, 5.992], [8.619, 4.91, 9.72], [6.535, 8.962, 5.988], [9.963, 1.967, 6.41], [4.356, 5.309, 8.252], [1.673, 1.986, 12.946], [9.2, 5.596, 5.313], [3.284, 4.032, 10.868], [3.354, 0.108, 10.16], [4.798, 10.022, 10.593], [9.756, 9.968, 9.127], [1.372, 5.433, 5.36], [4.016, 4.548, 5.241], [2.956, 5.472, 7.453], [5.168, 4.098, 7.527], [2.117, 0.875, 7.857], [9.895, 5.148, 13.908], [3.246, 7.139, 5.42], [9.157, 5.873, 8.486], [7.02, 8.272, 12.684], [4.073, 7.498, 22.759], [4.563, 7.442, 15.591], [0.576, 10.312, 22.714], [5.771, 0.058, 18.596], [4.094, 9.195, 19.163], [0.575, 3.692, 21.224], [4.076, 8.944, 21.237], [2.461, 4.568, 14.263], [5.828, 5.107, 20.743], [2.017, 5.006, 18.495], [7.538, 3.83, 19.108], [5.549, 9.446, 17.058], [4.075, 3.692, 21.226], [0.638, 7.191, 15.232], [3.52, 1.835, 15.59], [5.827, 10.357, 20.753], [0.574, 5.058, 22.699], [7.573, 10.312, 22.714], [7.577, 5.059, 22.699], [2.326, 5.106, 20.743], [2.547, 3.93, 16.929], [7.552, 9.595, 19.047], [2.231, 10.407, 18.667], [7.573, 2.254, 22.755], [7.983, 6.923, 15.301], [7.573, 7.499, 22.758], [5.938, 1.625, 17.335], [5.824, 6.354, 22.329], [6.266, 7.549, 14.61], [4.073, 2.252, 22.757], [0.575, 8.946, 21.239], [1.98, 2.803, 14.793], [9.562, 5.757, 15.69], [2.326, 2.578, 20.942], [9.325, 7.831, 20.948], [7.575, 8.945, 21.238], [9.324, 10.358, 20.758], [5.984, 4.869, 18.661], [5.824, 7.831, 20.946], [2.324, 10.358, 20.755], [9.324, 6.353, 22.329], [9.323, 1.111, 22.338], [2.325, 6.354, 22.329], [0.658, 8.992, 19.072], [10.023, 2.765, 17.616], [0.575, 2.254, 22.754], [9.392, 10.178, 18.419], [5.824, 1.107, 22.336], [8.752, 4.079, 16.533], [0.96, 7.858, 17.112], [5.863, 6.73, 18.137], [0.589, 1.033, 18.35], [0.591, 3.711, 19.08], [6.118, 9.64, 14.505], [6.348, 3.494, 13.93], [9.324, 2.579, 20.944], [4.079, 10.31, 22.711], [2.695, 6.83, 17.983], [4.076, 5.058, 22.7], [0.382, 2.566, 15.883], [0.327, 5.914, 17.483], [8.649, 1.333, 17.455], [4.41, 7.893, 17.545], [9.326, 5.106, 20.742], [5.823, 2.579, 20.943], [7.574, 3.693, 21.225], [2.326, 7.832, 20.947], [3.778, 1.195, 18.627], [4.13, 2.661, 17.321], [2.325, 1.109, 22.337], [9.801, 9.005, 16.879], [0.575, 7.498, 22.758], [1.295, 5.982, 13.217], [7.119, 2.791, 15.927], [8.542, 6.52, 12.351], [4.622, 7.059, 11.679], [4.076, 10.147, 15.362], [9.746, 1.041, 12.62], [5.559, 4.099, 16.779], [1.945, 4.754, 11.309], [10.455, 7.712, 12.267], [2.473, 9.281, 16.988], [1.612, 6.047, 9.477], [4.11, 5.282, 15.434], [9.721, 8.888, 14.415], [4.077, 4.044, 19.038]]}, "structure_after_r2SCAN": {"cell_angstrom": [10.5, 10.5, 28.0], "elements": "O Si Si O Si Si O O O O O O O O Si Si O Si O O Si O Si O O O O O O O O O Si Si Si Si O Si O O O O O O O O O Si Si Si O O Si O Si Si Si O O Si O Si O O O O O O O O Si O O O O Hf O Hf Hf O O Hf O O Hf O O O O O O O O O Hf O O O O Hf Hf O Hf Hf Hf O O Hf O Hf O O Hf Hf Hf O Hf O Hf Hf O Hf O O O O O O O O O O O O Hf O O Hf O O Hf Hf O O Tb Tb Na Na Na O O O O O Na Na Na O", "tags": "00111101010010011110101010000111100000111001111110000100010111100000100121211221211121122222111212121221122221222221121211111112212111122221121211111111111111", "positions_angstrom": [[3.792, 8.636, 7.628], [7.759, 6.128, 5.895], [9.764, 0.998, 9.326], [4.873, 9.916, 12.181], [0.03, 8.707, 8.869], [1.161, 8.539, 11.671], [2.529, 9.743, 5.699], [3.994, 5.149, 9.799], [0.84, 8.974, 7.502], [9.719, 7.3, 8.978], [9.82, 1.981, 8.031], [0.315, 0.647, 6.011], [1.143, 8.647, 10.008], [5.934, 2.507, 5.605], [5.158, 8.145, 8.369], [6.341, 9.77, 12.953], [8.239, 3.058, 11.744], [3.161, 1.318, 9.045], [7.263, 0.54, 12.541], [5.305, 6.587, 7.987], [0.783, 1.005, 11.92], [7.894, 6.068, 7.506], [5.665, 4.448, 12.838], [7.062, 10.428, 5.559], [6.534, 3.043, 9.673], [6.581, 5.103, 5.447], [7.075, 1.338, 7.757], [5.059, 8.904, 5.322], [7.426, 7.683, 5.486], [5.007, 8.52, 9.93], [2.371, 7.549, 11.979], [6.021, 0.435, 10.115], [7.524, 3.973, 10.605], [0.003, 4.905, 6.034], [1.467, 10.311, 6.784], [2.9, 5.617, 5.828], [6.392, 8.9, 7.627], [5.436, 4.038, 5.912], [4.336, 3.828, 12.014], [5.32, 5.917, 13.457], [8.452, 1.193, 10.216], [0.161, 3.307, 5.881], [8.515, 2.015, 5.708], [6.63, 4.96, 11.519], [1.389, 10.043, 12.245], [0.569, 1.195, 10.28], [2.983, 2.728, 9.827], [8.38, 1.448, 11.827], [6.101, 1.614, 9.003], [7.073, 1.446, 6.138], [10.377, 5.223, 7.633], [4.625, 1.343, 8.336], [3.629, 8.592, 5.992], [8.587, 4.923, 9.718], [6.535, 8.962, 5.988], [9.963, 1.967, 6.41], [4.356, 5.309, 8.252], [1.664, 2.1, 12.632], [9.2, 5.596, 5.313], [3.21, 4.021, 10.851], [3.334, 0.112, 10.137], [4.767, 10.035, 10.592], [9.536, 9.951, 8.903], [1.372, 5.433, 5.36], [4.016, 4.548, 5.241], [2.956, 5.472, 7.453], [5.168, 4.098, 7.527], [2.117, 0.875, 7.857], [9.515, 5.245, 13.565], [3.246, 7.139, 5.42], [9.157, 5.873, 8.486], [6.775, 8.227, 12.654], [3.428, 7.407, 22.512], [4.082, 7.522, 15.178], [-0.069, 10.221, 22.467], [5.177, -0.054, 18.385], [3.49, 9.032, 18.907], [-0.07, 3.601, 20.977], [3.431, 8.853, 20.99], [1.947, 4.578, 14.376], [5.182, 5.016, 20.496], [1.406, 4.87, 18.305], [6.807, 3.85, 18.718], [4.886, 9.462, 16.776], [3.43, 3.6, 20.98], [0.202, 7.164, 15.048], [3.212, 1.781, 15.37], [5.182, 10.266, 20.506], [-0.07, 4.967, 22.452], [6.928, 10.22, 22.467], [6.932, 4.968, 22.452], [1.68, 5.015, 20.496], [1.63, 3.417, 16.859], [6.97, 9.541, 18.754], [1.723, 10.255, 18.453], [6.928, 2.163, 22.508], [7.511, 6.681, 15.357], [6.928, 7.408, 22.511], [5.426, 1.606, 17.325], [5.179, 6.263, 22.082], [5.966, 7.564, 14.597], [3.428, 2.161, 22.51], [-0.07, 8.854, 20.993], [1.657, 2.681, 14.593], [9.204, 5.685, 15.435], [1.681, 2.486, 20.695], [8.68, 7.74, 20.701], [6.93, 8.854, 20.991], [8.679, 10.267, 20.511], [5.286, 4.952, 18.433], [5.179, 7.74, 20.699], [1.679, 10.267, 20.508], [8.679, 6.261, 22.082], [8.678, 1.019, 22.091], [1.68, 6.262, 22.082], [0.071, 8.878, 18.834], [9.978, 2.525, 17.143], [-0.07, 2.163, 22.507], [8.826, 10.144, 18.168], [5.179, 1.015, 22.089], [8.738, 3.887, 16.193], [0.393, 7.786, 16.968], [5.285, 6.746, 17.674], [0.12, 0.884, 18.177], [-0.057, 3.633, 18.84], [6.059, 9.668, 14.512], [6.237, 3.451, 13.928], [8.679, 2.488, 20.697], [3.434, 10.219, 22.464], [2.189, 6.631, 17.654], [3.431, 4.966, 22.453], [0.07, 1.875, 15.332], [-0.21, 5.88, 17.308], [8.294, 1.358, 17.2], [3.758, 7.868, 17.155], [8.681, 5.015, 20.495], [5.178, 2.487, 20.696], [6.929, 3.602, 20.978], [1.68, 7.741, 20.7], [3.209, 1.083, 18.427], [3.604, 2.564, 17.157], [1.68, 1.018, 22.09], [9.277, 8.997, 16.626], [-0.07, 7.407, 22.511], [0.996, 5.986, 13.115], [6.788, 2.865, 16.143], [8.347, 6.681, 12.207], [4.533, 7.065, 11.696], [3.736, 10.114, 14.921], [9.754, 0.978, 12.514], [4.913, 4.064, 16.603], [1.877, 4.762, 11.258], [10.288, 7.906, 12.187], [1.925, 9.16, 16.734], [1.878, 6.402, 9.757], [3.845, 5.306, 15.106], [9.718, 9.222, 14.282], [3.406, 4.002, 18.774]]}, "notes_on_the_results": {"known_limit": "Where our DFT code holds a lanthanide's 4f shell in the core, it uses pslibrary's PAW files with an added f projector. That projector was set by agreement with VASP, so a repeat in VASP isn't wholly independent. "}, "run_times": ["melt and quench of 2 cells with the learned potential PET-MAD, 64 runs (158 atoms): 2,491 to 6,196 s each on 4 vCPUs (AMD EPYC, Intel Xeon).", "r²SCAN relaxation in our DFT code, 127 runs (158 atoms): 100 to 1,220 s each on 16 vCPUs (AMD EPYC, Intel Xeon).", "HSE06 single point in our DFT code, 4 runs (158 atoms): 748 to 918 s each on 16 vCPUs (Intel Xeon)."]}